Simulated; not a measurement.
{"formula": "InS", "space_group": "Pnnm", "property": "phonon spectrum", "method": {"name": "harmonic phonons by finite displacements in r²SCAN", "program": "The DFT code for the forces and phonopy 4.13 for the interpolation, with our own scripts for the force constants and sums", "known_error": "In our tests of r²SCAN on insulators without moments, the highest optical frequency at Γ, without any longitudinal shift, was typically 1.3% from the measured one (91 crystals) and the entropy at 298 K 1.2% (62), with nine in ten within about 6 and 4%, but one soft polar mode was 30% too low."}, "notes": ["The force constants are from frozen waves at 18 distinct wavevectors, on a superlattice that is at least 15 Å across.", "The LO–TO splitting is from Born charges and ε∞ found by perturbation theory with r²SCAN.", "The sums over the modes are given whether or not the crystal survives to each temperature, and leave out anharmonicity and thermal expansion.", "An instability between the calculated wavevectors could be missed, as could a weak one to a uniform strain.", "The Debye temperature is that of a Debye spectrum with the same mean frequency, and can lie far from the usual one, which rests on the sound waves.", "The dispersion's lines are in the reciprocal axes of the conventional cell, and run from Γ up to the wave that doubles the primitive cell. A point with * is interpolated, which is least sure for the lowest branches, and can make a real mode imaginary. At ζ = 0 the longitudinal modes have their shift for that direction.", "Wavevectors q are in the reciprocal axes of the conventional cell.", "The remaining notes are on the crystal's structure and ground state.", "The gap in r²SCAN is typically 20 to 30% too narrow, by our tests."], "structure": {"cell": {"a": 4.706, "b": 10.657, "c": 3.964}, "sites": [["In", "4g", 0.124, 0.1194, 0], ["S", "4g", 0.042, 0.6552, 0]], "relaxed_in": "r²SCAN", "starting_structure": "a calculated one from the Materials Project"}, "values": {"has_imaginary_modes": false, "highest_frequency_cm-1": 338, "optical_frequencies_at_gamma_cm-1": [41, 58, 68, 72, 84, 98, 99, 146, 155, 194, 221, 223, 227, 229, 246, 273, 275, 285, 289, 312, 338], "frequencies_at_zone_boundary_cm-1": {"q = (0, 1/2, 0)": [28, 28, 35, 35, 70, 70, 73, 73, 97, 97, 143, 143, 210, 210, 228, 228, 245, 245, 274, 274, 300, 300, 332, 332], "q = (1/2, 0, 0)": [46, 46, 53, 53, 61, 61, 64, 64, 97, 97, 168, 168, 223, 223, 231, 231, 257, 257, 258, 258, 296, 296, 325, 325], "q = (1/2, 1/2, 0)": [48, 48, 53, 53, 61, 61, 64, 64, 101, 101, 160, 160, 226, 226, 229, 229, 257, 257, 258, 258, 303, 303, 320, 320], "q = (1/2, 0, 1/2)": [56, 56, 67, 67, 72, 72, 97, 97, 118, 118, 158, 158, 203, 203, 216, 216, 268, 268, 284, 284, 299, 299, 318, 318], "q = (0, 0, 1/2)": [57, 57, 65, 65, 66, 66, 104, 104, 114, 114, 169, 169, 218, 218, 230, 230, 275, 275, 281, 281, 298, 298, 324, 324], "q = (0, 1/2, 1/2)": [58, 58, 66, 66, 68, 68, 108, 108, 114, 114, 159, 159, 224, 224, 226, 226, 274, 274, 278, 278, 310, 310, 318, 318], "q = (1/2, 1/2, 1/2)": [61, 61, 64, 64, 78, 78, 102, 102, 112, 112, 147, 147, 205, 205, 217, 217, 271, 271, 284, 284, 308, 308, 310, 310]}, "dispersion_cm-1": {"(ζ, 0, 0)": {"ζ = 0": [0, 0, 0, 41, 58, 68, 72, 84, 99, 105, 146, 155, 220, 221, 223, 227, 229, 246, 273, 275, 285, 312, 322, 338], "ζ = 1/8*": [17, 18, 21, 43, 56, 67, 71, 78, 102, 103, 150, 157, 219, 223, 224, 230, 232, 244, 272, 274, 285, 311, 322, 336], "ζ = 1/4": [32, 37, 39, 49, 53, 64, 69, 70, 99, 103, 157, 162, 220, 225, 227, 238, 238, 240, 269, 271, 287, 307, 323, 332], "ζ = 3/8*": [44, 47, 47, 55, 57, 59, 63, 66, 96, 101, 164, 167, 221, 225, 230, 233, 248, 249, 264, 265, 291, 301, 324, 328], "ζ = 1/2": [46, 46, 53, 53, 61, 61, 64, 64, 97, 97, 168, 168, 223, 223, 231, 231, 257, 257, 258, 258, 296, 296, 325, 325]}, "(0, ζ, 0)": {"ζ = 0": [0, 0, 0, 41, 58, 68, 72, 87, 98, 99, 146, 155, 194, 221, 227, 229, 243, 246, 273, 275, 289, 312, 321, 338], "ζ = 1/8*": [7, 10, 18, 40, 57, 68, 72, 88, 96, 100, 146, 153, 196, 220, 227, 229, 243, 246, 273, 275, 290, 311, 323, 337], "ζ = 1/4*": [15, 19, 34, 38, 55, 69, 72, 90, 91, 100, 145, 148, 200, 218, 227, 229, 244, 246, 273, 275, 292, 308, 325, 336], "ζ = 3/8*": [22, 28, 33, 40, 61, 69, 71, 83, 94, 99, 143, 144, 205, 214, 227, 228, 244, 246, 274, 275, 296, 304, 328, 334], "ζ = 1/2": [28, 28, 35, 35, 70, 70, 73, 73, 97, 97, 143, 143, 210, 210, 228, 228, 245, 245, 274, 274, 300, 300, 332, 332]}, "(0, 0, ζ)": {"ζ = 0": [0, 0, 0, 41, 58, 68, 72, 84, 98, 99, 146, 155, 194, 221, 223, 227, 246, 273, 275, 285, 289, 305, 312, 338], "ζ = 1/8*": [20, 21, 38, 55, 60, 73, 79, 84, 96, 100, 150, 156, 194, 221, 222, 238, 242, 277, 280, 285, 291, 298, 317, 335], "ζ = 1/4": [39, 40, 57, 69, 73, 75, 76, 100, 100, 106, 158, 160, 199, 221, 221, 235, 255, 283, 285, 286, 289, 296, 322, 329], "ζ = 3/8*": [52, 53, 62, 66, 69, 72, 93, 109, 109, 111, 166, 166, 210, 220, 225, 231, 267, 281, 282, 284, 293, 300, 324, 325], "ζ = 1/2": [57, 57, 65, 65, 66, 66, 104, 104, 114, 114, 169, 169, 218, 218, 230, 230, 275, 275, 281, 281, 298, 298, 324, 324]}}, "density_of_states": {"bin_width_cm-1": 20, "percent_of_modes": [0, 2, 11, 14, 7, 7, 0, 7, 2, 0, 8, 8, 3, 9, 8, 9, 4]}, "mean_frequency_cm-1": 177, "mean_frequency_by_element_cm-1": {"In": 114, "S": 240}, "debye_temperature_of_the_mean_frequency_K": 340, "widest_gap_cm-1": 25, "branch_groups": [{"branches": 10, "range_cm-1": [0, 118], "kinetic_energy_percent": {"In": 85, "S": 15}}, {"branches": 2, "range_cm-1": [143, 169], "kinetic_energy_percent": {"In": 65, "S": 35}}, {"branches": 12, "range_cm-1": [194, 338], "kinetic_energy_percent": {"S": 82, "In": 18}}], "zero_point_energy_meV_per_atom": 32.9, "vibrational_free_energy_meV_per_atom": {"50 K": 32, "100 K": 27, "200 K": 7, "298 K": -24, "600 K": -162, "1000 K": -404}, "vibrational_entropy_J_per_K_mol_atoms": {"50 K": 5.2, "100 K": 13.1, "200 K": 25.9, "298 K": 34.8, "600 K": 51.5, "1000 K": 64.1}, "isochoric_heat_capacity_J_per_K_mol_atoms": {"50 K": 8.1, "100 K": 15.0, "200 K": 21.2, "298 K": 23.1, "600 K": 24.5, "1000 K": 24.8}, "isochoric_specific_heat_at_298_K_J_per_g_K": 0.315, "mean_on_site_force_constant_N_per_m": {"In": 125, "S": 120}, "rms_displacement_along_one_axis_at_298_K_Å": {"In": 0.117, "S": 0.112}, "rms_displacement_along_one_axis_at_0_K_Å": {"In": 0.043, "S": 0.053}, "rms_displacement_by_axis_at_298_K_Å": {"In": {"a": 0.135, "b": 0.1, "c": 0.111}, "S": {"a": 0.127, "b": 0.101, "c": 0.105}}}, "measured": ["Measured: heat capacity 11.502 cal/(mol K), or 24.062 J/(K·mol of atoms) (298 K).", "Measured: heat capacity 49.5 J/(mol K), or 24.8 J/(K·mol of atoms).", "Measured: heat capacity 48.1 J/(mol K), or 24.1 J/(K·mol of atoms) (298 K).", "Measured: highest zone-centre phonon 317.6 cm⁻¹ (single crystal, 300 K, Raman scattering).", "Measured: standard entropy 16.5 cal/(mol K) (298 K).", "Measured: standard entropy 67 J/(mol K) (298.15 K)."], "ground_state": {"method": "r²SCAN", "program": "dft", "energy_above_hull_meV_per_atom": 0, "magnetic_order": "none"}, "notes_on_the_results": {"notes": ["The optical frequencies at Γ are without the shift of the longitudinal modes, which takes none above the highest.", "The zone's boundary is listed only where a wave doubles the cell. The softest mode there has 79% of its kinetic energy on In and 21% on S, and moves the atoms mostly along c.", "The remaining notes are on the crystal's structure and ground state.", "The crystal's relaxation began in space group P2_1/c with 8 atoms in the primitive cell, and ended within 0.03 Å of the higher symmetry of space group Pnnm."]}, "run_times": {"this_property": ["r²SCAN single point, 9 runs (8 atoms, 128 k-points): 13 to 47 s each on 4 vCPUs, summing to 3.5 min.", "r²SCAN single point, 65 runs: from 10 s (16 atoms, 64 k-points) to 56 s (32 atoms, 32 k-points) on 16 vCPUs, summing to 25 min.", "r²SCAN DFPT permittivity and Born charges with their ground state (8 atoms, 80 k-points, further k-points of its own for the field's response): 21 s on 16 vCPUs (AMD EPYC).", "phonopy, phonon spectrum and thermal properties from given force constants (8 atoms): 2 s on 4 vCPUs (Intel Xeon).", "phonopy, phonon density of states from given force constants (8 atoms): 2 s on 4 vCPUs (AMD EPYC).", "phonopy, phonon dispersion from given force constants (8 atoms): 1 s on 4 vCPUs (Intel Xeon).", "Together these used 7.1 vCPU-hours."]}}